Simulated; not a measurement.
{"formula": "V2Se9", "space_group": "C2/c", "property": "pair of antisites", "of": {"defect": "Se and V on each other's sites", "charge": 0}, "method": {"name": "r²SCAN+rVV10 supercell, relaxed in a fixed cell", "program": "dft", "known_error": "It wasn't checked against measurement; in our tests larger cells changed it by up to 0.52 eV, and may change it by more where the two atoms aren't neighbours or leave their sites."}, "notes": ["Those differ slightly, which adds to the error of any difference between the runs, and can by itself fail a check.", "Only the neutral defect was calculated, though in a crystal with a gap a charged one may cost less.", "An element's sites are numbered in the order in which the structure lists them.", "The remaining notes are on the crystal's structure and ground state.", "Without a U, the gap in r²SCAN+rVV10 of a compound with moments on an open d shell can be several times too narrow.", "r²SCAN+rVV10 can choose the wrong magnetic order, or give one to a crystal that really has none."], "values": {"energy_to_exchange_two_nearby_atoms_eV": null}, "structure": {"cell": {"a": 10.705, "b": 12.462, "c": 8.146, "beta": 94.73}, "sites": [["V", "8f", 0.1261, 0.2328, 0.4117], ["Se", "4e", 0, 0.0852, 0.25], ["Se", "8f", 0.0599, 0.1512, 0.9609], ["Se", "8f", 0.1011, 0.3109, 0.1093], ["Se", "8f", 0.1658, 0.341, 0.676], ["Se", "8f", 0.2396, 0.4139, 0.4441]], "relaxed_in": "r²SCAN+rVV10", "starting_structure": "a calculated one from the Materials Project"}, "ground_state": {"method": "r²SCAN+rVV10", "program": "dft", "energy_above_hull_meV_per_atom": 0, "magnetic_order": "antiferromagnetic"}, "notes_on_the_results": {"notes": ["Its energy isn't settled. It changes the moments of atoms over 5.1 Å away by up to 1.7 μB, so the supercell has left the crystal's magnetic state. A pair that lies 0.17 eV above the cheapest fails a check. The relaxation of its likeliest form didn't finish, and that may lie lower than the rest. In a supercell of 88 atoms that repeats every 12.9 Å, the calculation gave 3.81 eV for the exchange of Se3–V (4.71 Å). A lone swap's energy in this crystal may be very different, so nothing here counts as a value. A learned potential (PET-OMat) gave DFT its first guess. Se3–V (2.64 Å), Se4–V (2.55 Å), Se4–V (2.57 Å) and Se5–V (2.57 Å) don't count, since on relaxing one of the two atoms goes back to its own site. But the exchange of Se3–V (2.64 Å) then leaves another defect, with an atom of Se 1.7 Å from the nearest Se site. That takes only about 1.5 eV, on the relaxation's k-points and with no further check, so the crystal may disorder more easily than its swap suggests."]}, "run_times": {"this_property": ["The learned potential PET-OMat, relaxations of a supercell with an antisite pair, 2 runs (88 atoms): 2.9 min (8 defect positions) and 3.1 min (7 defect positions) on 16 vCPUs (AMD EPYC).", "r²SCAN+rVV10 relaxation in a fixed cell, with its SCF unconverged, 6 runs (88 atoms, 6 k-points, spin-polarised): from 54 min to 5.8 h (5 steps) on 16 vCPUs (AMD EPYC), summing to 19 h.", "r²SCAN+rVV10 relaxation in a fixed cell, out of memory, 3 runs (88 atoms, 6 k-points, spin-polarised): 5 to 6 s each on 32 vCPUs (AMD EPYC), summing to 16 s.", "r²SCAN+rVV10 relaxation in a fixed cell, 14 runs (88 atoms, 6 k-points, spin-polarised): from 5.5 min (7 steps) to 17 min (22 steps) on 16 vCPUs (AMD EPYC), summing to 2.3 h.", "r²SCAN+rVV10 single point, 18 runs (spin-polarised): from 27 s (44 atoms, 12 k-points) to 9.7 min (88 atoms, 3×3×3 k-mesh) on 16 vCPUs (AMD EPYC), summing to 52 min.", "r²SCAN+rVV10 relaxation in a fixed cell, 8 runs (88 atoms, 6 k-points, spin-polarised): from 3.2 h (17 steps) to 4.7 h (26 steps) on 16 vCPUs (AMD EPYC), summing to 31 h.", "r²SCAN+rVV10 single point, with its SCF unconverged (88 atoms, 6 k-points, spin-polarised): 2.7 h on 16 vCPUs (AMD EPYC).", "r²SCAN+rVV10 single point (88 atoms, 6 k-points, spin-polarised): 72 min on 32 vCPUs (Intel Xeon).", "r²SCAN+rVV10 single point, 4 runs (88 atoms, 6 k-points, spin-polarised): 42 to 66 min each on 16 vCPUs (AMD EPYC), summing to 3.5 h.", "Together these used 995 vCPU-hours.", "Its runs, timed or not, include those on the perfect crystal."]}}